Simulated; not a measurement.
{"material": "amorphous SiO₂/largely crystalline HfO₂ with an oxide layer of 75% B and 25% Ba", "family": "dipole layers between amorphous silica and largely crystalline hafnia", "design": {"dopant": "B", "codopant": "Ba", "share": 25}, "added_cations_1e14_per_cm2": {"B": 5.44, "Ba": 1.81}, "method": "Learned potentials made this structure. NEP89 quenched the two films, and PET-MAD relaxed them, and then, with every mass set to 25 u, melted the middle of the stack at 5000 K, held it at 3200 K for 4.5 ps, cooled it to 1400 K in 9 ps and then to 100 K, and relaxed it. r²SCAN at 500 eV (PAW, Γ point, dipole correction) then relaxed it for up to 12 steps, towards 0.12 eV/Å. Atoms tagged 0 stayed where the potentials put them, and those tagged 2 moved as one body. The undoped stacks' and crystalline oxides' values were calculated beforehand in the DFT code, with the same PAW files. A threshold shift is the vacuum step of a blank, which is the same stack with a layer of HfO₂, less this stack's.", "check_against_measurements": "This method missed its check: for six elements, differences between mean shifts were 0.32 V off, where 0.25 was allowed and predicting no change gives 0.44. That supports a large change's direction, and not its size. The other quantities are unchecked. No measured shift was compared for B. No measured shift was compared for Ba.", "limits": "There is no silicon channel, gate metal or fixed charge, and the layer was put at the interface by hand. The potentials have no explicit long-range electrostatics. PET-MAD's energies favour large dipoles more than r²SCAN's do, so it probably exaggerates differences between layers. The slab's free faces can set its gap. The melt's height is fixed by an assumed volume for each oxide, which the added thickness mostly repeats.", "note": "This is one small glass. Its step scatters from glass to glass by 0.6 to 1.2 V, depending on the layer, so only the mean of many is a prediction. A state's shares are as the DFT code divides it among the atoms, and another division would give other shares.", "zero_of_the_shifts": "The blank only adds HfO₂ to HfO₂, which should shift nothing, yet its vacuum step lies 0.26 ± 0.05 V from that of the stack with no layer, for an unknown cause. So the zero of these shifts is unsure by about that much, and those from the blank were mostly more negative than the measured ones.", "threshold_shift_of_all_cells_V": {"mean": -0.662, "standard_error": 0.083, "cells": 128, "mean_from_the_stack_with_no_layer": -0.397}, "r2SCAN": {"vacuum_step_hafnia_less_silica_eV": -2.992, "slab_gap_eV": 1.516, "highest_filled_state_shares": {"Si": 0.08, "O": 0.92, "Hf": 0.0, "B": 0.0, "Ba": 0.0}, "lowest_empty_state_shares": {"Si": 0.0, "O": 0.42, "Hf": 0.58, "B": 0.0, "Ba": 0.0}, "threshold_shift_V": 0.687, "largest_force_left_eV_per_angstrom": 0.08, "dopants": {"B": {"effective_coordination_number": 2.97, "oxygen_bond_angstrom": 1.369, "share_of_its_oxygens_on_Si": 0.65, "share_of_its_oxygens_on_Hf": 0.35}, "Ba": {"effective_coordination_number": 4.02, "oxygen_bond_angstrom": 2.57, "share_of_its_oxygens_on_Si": 0.44, "share_of_its_oxygens_on_Hf": 0.67}}, "Si_O_Si_bridges": 39, "oxygens_on_one_Si": 18, "O_O_bonds": 0}, "structure_from_the_learned_potentials": {"cell_angstrom": [10.5, 10.5, 29.0], "elements": "Si O Si Si Si O O Si O O Si O O O O O Si O Si O O O O Si O Si Si O O O O Si O O O Si Si Si O O O Si Si Si Si O Si O O O O O O Si O O Si O O O O O O O O O Si O O Si O O Hf Hf O O O O Hf O Hf O O O O O O O Hf O O O O Hf Hf O O O Hf Hf O O Hf Hf O O O Hf O O O O O O O Hf Hf O Hf O O O O O O O O Hf O Hf O Hf Hf O O Hf O Hf O Hf O Hf Hf O O O O B B Ba O O O O O B O B B O Ba O B", "tags": "0001010000011000011101010110001101000011101101101010110000110100111010112122212111221112112122221221222122112211222122111122111212112112212211111111111111111111111", "positions_angstrom": [[4.517, 4.554, 6.262], [3.075, 4.313, 6.956], [4.161, 9.939, 6.279], [8.572, 7.239, 12.394], [8.043, 7.101, 6.345], [4.078, 0.534, 10.372], [4.951, 3.144, 5.606], [3.866, 0.668, 8.76], [1.1, 3.578, 8.622], [8.564, 9.489, 8.711], [5.426, 1.963, 6.623], [0.236, 2.247, 12.83], [0.96, 0.249, 14.172], [9.339, 2.092, 8.35], [1.422, 2.11, 6.515], [8.844, 5.83, 5.748], [1.598, 0.598, 7.096], [6.278, 6.942, 17.327], [3.466, 1.463, 11.592], [8.987, 0.376, 12.878], [9.036, 8.365, 6.407], [6.078, 4.614, 11.824], [6.899, 2.22, 7.188], [10.155, 7.589, 16.117], [2.257, 0.732, 8.574], [6.233, 6.097, 11.236], [0.103, 0.605, 12.825], [7.51, 6.721, 7.843], [4.508, 1.939, 7.977], [8.569, 0.456, 6.454], [0.938, 8.307, 9.664], [0.604, 8.657, 11.119], [5.689, 4.797, 7.369], [3.634, 4.639, 12.858], [2.621, 10.382, 6.06], [6.006, 6.187, 8.141], [9.541, 4.578, 6.464], [8.461, 1.982, 6.969], [7.445, 8.216, 13.104], [5.667, 6.174, 9.731], [0.622, 10.306, 11.542], [9.264, 9.726, 7.244], [4.975, 3.785, 12.638], [1.767, 7.721, 13.821], [1.624, 3.633, 7.069], [3.255, 0.696, 13.017], [2.595, 10.45, 14.346], [5.227, 0.574, 5.808], [7.8, 6.483, 11.18], [0.638, 4.596, 6.205], [2.161, 2.34, 11.15], [5.017, 7.252, 7.421], [2.858, 8.856, 14.23], [5.971, 8.164, 16.244], [9.304, 4.631, 8.098], [4.519, 5.859, 5.271], [5.155, 7.275, 5.794], [0.322, 10.137, 7.288], [9.582, 8.255, 11.714], [7.095, 9.323, 16.448], [6.736, 7.377, 5.41], [0.48, 8.003, 14.781], [4.384, 8.617, 5.373], [4.37, 9.854, 7.919], [1.515, 7.922, 12.26], [10.136, 3.433, 10.607], [0.872, 3.2, 11.665], [8.979, 3.137, 5.947], [5.52, 7.079, 12.362], [10.008, 3.449, 8.983], [4.691, 2.49, 11.734], [1.312, 4.597, 12.378], [3.751, 2.932, 22.208], [1.996, 7.421, 19.402], [8.994, 1.521, 21.723], [3.753, 1.56, 23.683], [2.004, 4.05, 21.906], [4.498, 8.788, 16.456], [0.252, 2.935, 22.204], [5.346, 9.172, 18.812], [5.752, 0.352, 19.796], [1.925, 1.882, 18.3], [5.499, 1.521, 21.722], [3.749, 6.819, 23.654], [6.314, 3.984, 17.529], [0.106, 8.027, 20.058], [1.78, 4.411, 17.292], [2.006, 9.306, 21.894], [5.596, 4.054, 19.339], [8.867, 1.849, 17.456], [7.251, 4.38, 23.727], [0.895, 5.501, 19.642], [3.748, 4.377, 23.729], [0.254, 8.19, 22.175], [5.499, 5.528, 23.292], [9.0, 4.047, 21.912], [5.434, 1.082, 17.953], [3.757, 9.616, 23.713], [9.004, 0.265, 23.3], [9.055, 8.98, 18.993], [5.499, 4.048, 21.917], [0.253, 4.38, 23.721], [7.254, 8.186, 22.179], [7.724, 5.322, 17.331], [0.25, 6.82, 23.646], [5.497, 6.775, 21.7], [3.742, 3.206, 20.054], [9.371, 5.722, 19.847], [5.508, 9.304, 21.898], [2.003, 6.779, 21.696], [9.988, 8.785, 17.184], [0.293, 6.101, 16.516], [7.248, 1.562, 23.684], [0.256, 9.617, 23.713], [0.253, 1.561, 23.674], [8.971, 1.972, 19.389], [3.755, 8.187, 22.176], [7.248, 6.82, 23.655], [7.252, 0.774, 16.78], [3.746, 7.891, 20.168], [2.238, 6.166, 13.952], [5.94, 1.466, 15.475], [8.995, 6.776, 21.697], [7.258, 9.616, 23.718], [7.094, 2.586, 20.084], [8.326, 4.77, 15.431], [10.214, 0.176, 19.523], [2.003, 5.528, 23.285], [8.988, 6.079, 13.469], [7.249, 2.933, 22.21], [2.265, 6.75, 17.588], [5.605, 7.207, 19.424], [9.001, 5.527, 23.287], [6.982, 5.527, 19.661], [4.38, 5.596, 19.136], [5.506, 0.265, 23.302], [2.007, 1.523, 21.721], [1.981, 3.755, 19.207], [9.004, 9.305, 21.895], [2.007, 0.266, 23.299], [3.751, 0.417, 19.805], [1.72, 0.578, 19.736], [3.812, 10.224, 17.572], [2.14, 9.407, 18.569], [5.511, 3.276, 14.06], [8.993, 4.182, 18.643], [8.863, 6.851, 18.391], [6.229, 7.622, 13.431], [8.664, 5.91, 14.799], [0.36, 2.341, 15.97], [2.952, 0.506, 15.813], [8.55, 0.981, 15.121], [7.009, 1.531, 13.363], [7.735, 0.17, 18.99], [8.665, 7.046, 15.635], [8.165, 0.953, 13.846], [7.382, 8.229, 20.109], [2.393, 5.149, 13.046], [1.481, 5.748, 17.11], [0.339, 2.78, 20.104], [7.511, 10.153, 10.596], [5.857, 7.517, 14.72], [6.136, 2.09, 14.323]]}, "structure_after_r2SCAN": {"cell_angstrom": [10.5, 10.5, 29.0], "elements": "Si O Si Si Si O O Si O O Si O O O O O Si O Si O O O O Si O Si Si O O O O Si O O O Si Si Si O O O Si Si Si Si O Si O O O O O O Si O O Si O O O O O O O O O Si O O Si O O Hf Hf O O O O Hf O Hf O O O O O O O Hf O O O O Hf Hf O O O Hf Hf O O Hf Hf O O O Hf O O O O O O O Hf Hf O Hf O O O O O O O O Hf O Hf O Hf Hf O O Hf O Hf O Hf O Hf Hf O O O O B B Ba O O O O O B O B B O Ba O B", "tags": "0001010000011000011101010110001101000011101101101010110000110100111010112122212111221112112122221221222122112211222122111122111212112112212211111111111111111111111", "positions_angstrom": [[4.517, 4.554, 6.262], [3.075, 4.313, 6.956], [4.161, 9.939, 6.279], [8.788, 7.148, 12.202], [8.043, 7.101, 6.345], [4.116, 0.494, 10.352], [4.951, 3.144, 5.606], [3.866, 0.668, 8.76], [1.1, 3.578, 8.622], [8.564, 9.489, 8.711], [5.426, 1.963, 6.623], [0.285, 2.15, 12.73], [1.044, 0.2, 14.065], [9.339, 2.092, 8.35], [1.422, 2.11, 6.515], [8.844, 5.83, 5.748], [1.598, 0.598, 7.096], [6.508, 6.905, 17.12], [3.523, 1.486, 11.51], [9.085, 0.249, 12.679], [9.036, 8.365, 6.407], [6.188, 4.636, 11.856], [6.899, 2.22, 7.188], [10.325, 7.544, 15.853], [2.257, 0.732, 8.574], [6.343, 6.078, 11.174], [0.202, 0.5, 12.689], [7.51, 6.721, 7.843], [4.508, 1.939, 7.977], [8.569, 0.456, 6.454], [1.145, 8.348, 9.432], [0.806, 8.6, 10.889], [5.689, 4.797, 7.369], [3.734, 4.574, 12.859], [2.621, 10.382, 6.06], [6.006, 6.187, 8.141], [9.541, 4.578, 6.464], [8.461, 1.982, 6.969], [7.71, 8.141, 12.973], [5.679, 6.138, 9.723], [0.808, 10.222, 11.445], [9.264, 9.726, 7.244], [5.068, 3.74, 12.565], [1.895, 7.696, 13.593], [1.624, 3.633, 7.069], [3.357, 0.74, 12.946], [2.678, 10.424, 14.211], [5.227, 0.574, 5.808], [7.916, 6.418, 11.042], [0.638, 4.596, 6.205], [2.208, 2.338, 11.07], [5.017, 7.252, 7.421], [2.954, 8.837, 14.066], [6.208, 8.155, 16.073], [9.304, 4.631, 8.098], [4.519, 5.859, 5.271], [5.155, 7.275, 5.794], [0.322, 10.137, 7.288], [9.802, 8.129, 11.509], [7.377, 9.269, 16.29], [6.736, 7.377, 5.41], [0.536, 7.974, 14.465], [4.384, 8.617, 5.373], [4.37, 9.854, 7.919], [1.733, 7.832, 12.023], [10.156, 3.459, 10.61], [0.916, 3.164, 11.615], [8.979, 3.137, 5.947], [5.699, 7.161, 12.236], [10.008, 3.449, 8.983], [4.747, 2.527, 11.573], [1.388, 4.499, 12.425], [4.01, 2.897, 21.95], [2.231, 7.44, 19.128], [9.253, 1.486, 21.465], [4.012, 1.525, 23.425], [2.263, 4.015, 21.648], [4.752, 8.818, 16.254], [0.511, 2.901, 21.946], [5.606, 9.127, 18.596], [5.987, 0.296, 19.572], [2.206, 1.882, 18.044], [5.758, 1.487, 21.464], [4.008, 6.785, 23.396], [6.574, 3.945, 17.242], [0.338, 7.999, 19.799], [2.028, 4.417, 17.018], [2.265, 9.272, 21.636], [5.858, 3.989, 19.052], [9.079, 1.809, 17.206], [7.51, 4.346, 23.469], [1.152, 5.475, 19.373], [4.007, 4.343, 23.471], [0.513, 8.155, 21.917], [5.758, 5.493, 23.034], [9.259, 4.012, 21.654], [5.682, 1.093, 17.759], [4.016, 9.581, 23.455], [9.263, 0.231, 23.042], [9.283, 8.963, 18.726], [5.758, 4.013, 21.658], [0.512, 4.346, 23.463], [7.513, 8.152, 21.921], [7.985, 5.291, 17.087], [0.509, 6.785, 23.388], [5.756, 6.74, 21.442], [3.999, 3.169, 19.806], [9.635, 5.696, 19.593], [5.768, 9.27, 21.639], [2.262, 6.745, 21.438], [10.183, 8.745, 16.913], [0.556, 6.11, 16.254], [7.508, 1.527, 23.426], [0.514, 9.583, 23.455], [0.512, 1.526, 23.416], [9.227, 1.943, 19.126], [4.014, 8.153, 21.918], [7.508, 6.786, 23.397], [7.452, 0.738, 16.55], [3.987, 7.838, 19.911], [2.358, 6.16, 13.854], [6.027, 1.202, 15.242], [9.254, 6.742, 21.439], [7.517, 9.582, 23.46], [7.369, 2.584, 19.84], [8.705, 4.597, 15.228], [10.458, 0.143, 19.262], [2.262, 5.493, 23.027], [9.204, 5.958, 13.255], [7.508, 2.899, 21.952], [2.532, 6.746, 17.34], [5.844, 7.151, 19.174], [9.26, 5.493, 23.029], [7.234, 5.466, 19.39], [4.642, 5.53, 18.857], [5.765, 0.231, 23.043], [2.266, 1.489, 21.463], [2.264, 3.747, 18.919], [9.263, 9.27, 21.637], [2.266, 0.231, 23.04], [3.986, 0.387, 19.552], [1.95, 0.597, 19.48], [4.03, 10.257, 17.338], [2.367, 9.404, 18.328], [5.61, 3.095, 13.932], [9.266, 4.152, 18.379], [9.112, 6.807, 18.14], [6.466, 7.62, 13.294], [8.933, 5.761, 14.578], [0.415, 2.547, 15.619], [3.088, 0.476, 15.659], [8.649, 1.047, 14.858], [7.04, 1.333, 13.105], [7.97, 0.148, 18.758], [8.847, 6.887, 15.442], [8.249, 0.876, 13.592], [7.647, 8.178, 19.858], [2.494, 5.093, 13.009], [1.746, 5.755, 16.844], [0.617, 2.739, 19.839], [7.401, 9.931, 10.577], [6.09, 7.5, 14.573], [6.197, 1.875, 14.108]]}, "run_times": ["melt and quench of 2 cells with the learned potential PET-MAD, 64 runs (163 atoms): 2,264 to 5,945 s each on 4 vCPUs (AMD EPYC, Intel Xeon).", "r²SCAN relaxation, 128 runs (163 atoms): 100 to 1,123 s each on 16 vCPUs (AMD EPYC, Intel Xeon).", "HSE06 single point, 4 runs (163 atoms): 363 to 443 s each on 16 vCPUs (AMD EPYC)."]}